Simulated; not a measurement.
{"formula": "ScFe4Al8", "space_group": "I4/mmm", "property": "magnetic moments under pressure", "method": {"name": "r²SCAN, from cells of slightly less and more volume with the shape and atoms relaxed, at 0 K", "program": "dft", "known_error": "In our tests of r²SCAN on three strongly magnetic metals, the net moment's fall with pressure was within 12% of the measured one in two of them, but three times too small in YFe₂, and in 29 crystals whose d ln m/d ln V was 1 or more, another meta-GGA found no magnetic order in half, and typically differed by a factor of two in the rest."}, "notes": ["The remaining notes are on the crystal's structure and ground state.", "r²SCAN can give a metal moments that are too large, or that the real one lacks, and can choose the wrong order."], "values": {"log_moment_slope_with_log_volume": 1.6, "hydrostatic_bulk_modulus_GPa": 121}, "structure": {"cell": {"a": 8.609, "c": 4.97}, "sites": [["Sc", "2a", 0, 0, 0], ["Fe", "8f", 0.25, 0.25, 0.25], ["Al", "8i", 0.3375, 0, 0], ["Al", "8j", 0.2815, 0.5, 0]], "relaxed_in": "r²SCAN", "starting_structure": "a calculated one from the Materials Project"}, "ground_state": {"method": "r²SCAN", "program": "dft", "energy_above_hull_meV_per_atom": 0, "magnetic_order": "ferromagnetic"}, "notes_on_the_results": {"notes": ["With 2% less and more volume (steps of 0.02 in ln V), and the shape and atoms relaxed, in the same magnetic order, the pressure changes by +2.55 and −2.30 GPa, which is a bulk modulus of 121 GPa. Each 1% of volume changes a by 0.32% and c by 0.35%.", "The integral of the spin density's size, which is 0.73 μB per atom, changes by −3.14% when squeezed and by +3.27% when stretched, so d ln m/d ln V is 1.60. The net moment changes by −0.202 and +0.223 μB per formula unit."]}, "run_times": {"this_property": ["r²SCAN relaxation in a fixed cell, 5 runs (13 atoms, 500 k-points, spin-polarised): from 11 s (2 steps) to 21 s (3 steps) on 16 vCPUs (AMD EPYC), summing to 89 s."]}}